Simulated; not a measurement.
{"formula": "SrMgGe", "space_group": "Pnma", "property": "self-trapping of a carrier as a small polaron", "of": {"carrier": "hole"}, "method": {"name": "r²SCAN supercell at one k-point, searched from several distortions in PBEsol, with the carrier's self-interaction avoided by taking its energy from an orbital of the distorted, neutral cell and its forces from a run with a twentieth of it", "program": "VASP 6.6.1, with our DFT code for the permittivities", "known_error": "In 34 cases in oxides and halides, of which only three were free holes, it agreed with measurement on whether a carrier traps itself."}, "notes": ["A starting distortion around a single atom was calculated for Ge, and for no other element.", "The remaining notes are on the crystal's structure and ground state.", "A real form can lie above another if it is made at high pressure or temperature. DFT can also misrank two forms, as r²SCAN puts rutile above anatase, and hcp Co above bcc."], "caution": "The crystal's structure or ground state is in some doubt; see the notes after the results.", "structure": {"cell": {"a": 7.842, "b": 4.605, "c": 8.567}, "sites": [["Sr", "4c", 0.0151, 0.25, 0.1834], ["Mg", "4c", 0.1413, 0.25, 0.5629], ["Ge", "4c", 0.2803, 0.25, 0.8914]], "relaxed_in": "r²SCAN", "starting_structure": "a calculated one from the Materials Project"}, "values": {"trapping_energy_eV": 0.0}, "ground_state": {"method": "r²SCAN", "program": "our DFT code", "energy_above_hull_meV_per_atom": 11, "magnetic_order": "none"}, "notes_on_the_results": {"notes": ["The supercell has 48 atoms, and its images lie 11.6 Å apart. In that cell, at one mean-value k-point, away from Γ, VASP relaxed one starting distortion with PBEsol, in which it never bound the hole, and then that one with r²SCAN. In r²SCAN, at that k-point, the undistorted cell's highest filled orbital is 77% on Ge and 19% on Sr, counting only what lies within spheres about the atoms.", "No self-trapped hole was found. From the likeliest starting structure it spread too far to count as localised in both functionals, even when the forces that it exerts on the atoms were artificially increased. So the trapping energy is given as 0. A large polaron, wider than the cell, isn't ruled out.", "The remaining notes are on the crystal's structure and ground state.", "The crystal lies 11 meV per atom above another structure of this formula, one built by analogy with a form of BaMgGe, in space group P4/nmm.", "In r²SCAN, a gap as narrow as this crystal's is often half the real one, or less."]}, "run_times": {"this_property": ["Our DFT code, r²SCAN single point (12 atoms, 45 k-points): 9 s on 4 vCPUs (AMD EPYC).", "Our DFT code, r²SCAN DFPT permittivity and Born charges with their ground state (12 atoms, 45 k-points): 1.7 min on 16 vCPUs (AMD EPYC).", "Our DFT code, r²SCAN DFPT Γ-point phonons with their ground state (12 atoms, 45 k-points): 11 min on 16 vCPUs (AMD EPYC)."]}}